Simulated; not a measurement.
{"formula": "MgRuO4", "space_group": "P2_1/c", "property": "electric field gradients and quadrupole couplings", "method": {"name": "r²SCAN", "program": "dft", "known_error": "In our tests on 74 crystals, none a known magnet or with a U, 83 quadrupole couplings lay typically 10% from the measured ones, but small ones can be far off, and in four salts with nearly degenerate d orbitals Fe's Mössbauer splittings were mostly 1.6 to 3 times too large."}, "notes": ["The gradients are for atoms at rest. Vzz is the tensor's principal value of largest size. A coupling is the size of eQVzz/h, for the isotope's tabulated quadrupole moment Q (Stone, IAEA, INDC(NDS)-0833, 2021). A site's number counts its element's sites in the structure's order.", "The gradients are those of the magnetic state, whose order, uneven filling of the orbitals or slight distortion can give a site a gradient or an asymmetry that the structure's symmetry forbids. Where it makes a site's atoms differ, the largest is given. An NQR line leaves out the hyperfine field of that order, which would split it.", "The remaining notes are on the crystal's structure and ground state.", "Without a U, r²SCAN can turn an insulating oxide or halide with moments into a metal.", "r²SCAN can give a metal moments that are too large, or that the real one lacks, and can choose the wrong order."], "caution": "Some of these results are doubtful; see the notes after them.", "structure": {"cell": {"a": 5.537, "b": 4.589, "c": 5.499, "beta": 113.35}, "sites": [["Mg", "2a", 0, 0, 0], ["Ru", "2d", 0.5, 0, 0.5], ["O", "4e", 0.1834, 0.1909, 0.369], ["O", "4e", 0.3542, 0.7242, 0.6712]], "relaxed_in": "r²SCAN", "starting_structure": "a calculated one from the Alexandria database"}, "values": {"sites": {"Mg": {"Vzz_1e21_V_per_m2": 0.96, "asymmetry": 0.85, "Vzz_axis": "at 84° to its shortest bond (to O)", "isotope": "25Mg", "quadrupole_coupling_size_MHz": 4.6, "highest_NQR_line_MHz": 1.25}, "Ru": {"Vzz_1e21_V_per_m2": 13.2, "asymmetry": 0.83, "isotope": "101Ru", "quadrupole_coupling_size_MHz": 147, "highest_NQR_line_MHz": 39.8}, "O1": {"Vzz_1e21_V_per_m2": -4.84, "asymmetry": 0.75, "isotope": "17O", "quadrupole_coupling_size_MHz": 2.99, "highest_NQR_line_MHz": 0.825}, "O2": {"Vzz_1e21_V_per_m2": 8.01, "asymmetry": 0.04, "isotope": "17O", "quadrupole_coupling_size_MHz": 4.96, "highest_NQR_line_MHz": 1.49}}}, "ground_state": {"method": "r²SCAN", "program": "dft", "energy_above_hull_meV_per_atom": 67, "magnetic_order": "antiferromagnetic"}, "notes_on_the_results": {"notes": ["At Ru, O1 and O2, a coarser mesh of k-points may change the gradient by up to a quarter, or by 0.04 × 10²¹ V/m² where it is small.", "Where the asymmetry is near 1, Vzz's sign and axis say little.", "The remaining notes are on the crystal's structure and ground state.", "The ground state leaves out spin–orbit coupling, which is strong on Ru, and can change or remove the moments, and with them the order and any gap."]}, "run_times": {"this_property": ["r²SCAN single point with electric field gradients, 2 runs (24 atoms, spin-polarised): 57 s (360 k-points) and 1.9 min (792 k-points) on 16 vCPUs (AMD EPYC)."]}}